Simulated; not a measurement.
{"formula": "PtCuSb", "space_group": "Cmce", "property": "electric field gradients and quadrupole couplings", "method": {"name": "r²SCAN", "program": "dft", "known_error": "These runs use's own PAW data, which differ from the ground state's."}, "notes": ["The gradients are for atoms at rest. Vzz is the tensor's principal value of largest size. A coupling is the size of eQVzz/h, for the isotope's tabulated quadrupole moment Q (Stone, IAEA, INDC(NDS)-0833, 2021).", "Spin–orbit coupling is left out, which can move the gradients at and beside Pt and Sb. In our tests it moved some heavy elements' by next to nothing, and Bi's in Bi₂Se₃ by over half.", "We haven't compared a gradient at Pt with measurement, so the known error doesn't cover it."], "caution": "Some of these results are doubtful; see the notes after them.", "values": {"sites": {"Pt": {"Vzz_1e21_V_per_m2": -15.9, "asymmetry": 0.76, "Vzz_axis": "at 53° to its shortest bond (to Cu)"}, "Cu": {"Vzz_1e21_V_per_m2": -4.01, "asymmetry": 0.33, "isotope": "63Cu", "quadrupole_coupling_size_MHz": 21.3, "highest_NQR_line_MHz": 10.9}, "Sb": {"Vzz_1e21_V_per_m2": 8.39, "asymmetry": 0.72, "isotope": "121Sb", "quadrupole_coupling_size_MHz": 110, "highest_NQR_line_MHz": 30.5}}}, "structure": {"cell": {"a": 5.395, "b": 12.031, "c": 6.507}, "sites": [["Pt", "8f", 0, 0.1179, 0.0641], ["Cu", "8e", 0.25, 0.4594, 0.25], ["Sb", "8f", 0, 0.1647, 0.4696]], "relaxed_in": "r²SCAN", "starting_structure": "a calculated one from the Alexandria database"}, "ground_state": {"method": "r²SCAN", "program": "dft", "energy_above_hull_meV_per_atom": 102, "magnetic_order": "none"}, "notes_on_the_results": {"notes": ["By Löwdin's projections in the DFT code, Pt's d orbitals hold 9.11 electrons, and dxy + dx²−y² − (dxz + dyz)/2 − dz² is −0.01, with z along the axis of Vzz. These counts move charge from anions to cations, so they compare only between sites with like neighbours, and to about 0.03 electron. A positive imbalance makes Vzz more positive, but uneven p orbitals, which aren't counted, often outweigh it.", "The gradient at Pt is what is left of large parts that cancel.", "At Cu and Sb, a coarser mesh of k-points may change the gradient by up to a quarter, or by 0.04 × 10²¹ V/m² where it is small."]}, "run_times": {"this_property": ["r²SCAN single point with electric field gradients (12 atoms, 960 k-points): 1.9 min on 4 vCPUs (Intel Xeon).", "r²SCAN single point with electric field gradients on a coarser k-mesh as a check (12 atoms, 384 k-points): 89 s on 4 vCPUs (Intel Xeon).", "r²SCAN single point (12 atoms, 384 k-points): 51 s on 4 vCPUs (Intel Xeon).", "Together these used 17 vCPU-minutes."]}}